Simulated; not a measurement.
{"formula": "TaNb6Zn", "space_group": "Amm2", "property": "relaxed structure and formation energy", "method": {"name": "r²SCAN", "program": "dft", "known_error": "On alloys and other crystals with few anions or none in our tests, it missed measured formation enthalpies by 0.05 eV per atom and volumes by 1.5% on average. Its competing phases and elements may have used any of our builds. Put on one zero, their energies agreed within 0.13 meV per atom in nine of ten, but about one magnetic run in fifty ended in another state."}, "notes": ["A learned potential took the relaxation's first steps, and DFT finished it. No distortion of lower symmetry was looked for, except any that an order of spins or orbitals brings, so the crystal may be unstable against one.", "The values with spin–orbit coupling rest on a further run, with no atom moved. All the others leave it out.", "The hull is built from a list of measured and predicted phases of these elements, in the same method. Most of those were relaxed by a learned potential and then loosely by DFT, which in a few left the potential's cell as it was.", "In our tests the cohesive energies of 22 transition metals missed by 0.4 eV per atom on average, and a compound carries its elements' errors in proportion.", "The states at the Fermi level are averaged over about 0.1 eV.", "A label such as Nb1 counts that element's sites, in the structure's order.", "The formation energy is relative to bcc Ta, bcc Nb and hcp Zn.", "Our list of phases has no other structure of this formula, so none was compared."], "values": {"formation_energy_eV_per_atom": 0.004, "energy_above_hull_meV_per_atom": 53, "cohesive_energy_eV_per_atom": 6.0, "band_gap_eV": 0.0, "states_at_fermi_level_per_eV_per_atom": 1.06, "unenhanced_sommerfeld_coefficient_mJ_per_K2_per_mol_of_atoms": 2.5, "density_g_per_cm3": 9.47, "volume_Å3_per_atom": 17.62, "magnetic_order": "none", "formation_energy_with_spin_orbit_eV_per_atom": 0.003, "band_gap_with_spin_orbit_eV": 0.0, "states_at_fermi_level_with_spin_orbit_per_eV_per_atom": 1.06, "dimensions_of_bonding": 3, "is_polar": true, "nearest_neighbours_Å": {"Nb–Nb": 2.82, "Ta–Nb": 2.82, "Ta–Zn": 2.84}, "neighbours": {"Ta": "10 Nb (6 at 2.82 to 2.85 and 4 at 3.21 to 3.26 Å), 2 Zn at 2.84 Å and 2 Ta at 3.36 Å", "Nb1": "12 Nb (6 at 2.83 to 2.84 and 6 at 3.22 to 3.36 Å) and 2 Zn at 2.86 Å", "Nb2": "12 Nb (6 at 2.82 to 2.83 and 6 at 3.23 to 3.36 Å) and 2 Ta at 2.82 Å", "Nb3": "10 Nb (6 at 2.82 to 2.84 and 4 at 3.22 to 3.36 Å), 2 Zn at 2.86 Å and 2 Ta at 3.21 and 3.26 Å", "Nb4": "10 Nb (6 at 2.84 and 4 at 3.23 to 3.36 Å), 2 Ta at 2.85 Å and 2 Zn at 3.23 and 3.24 Å", "Zn": "2 Ta at 2.84 Å and 10 Nb (6 at 2.86, 2 at 3.23 and 2 at 3.24 Å)"}, "shortest_distances_of_other_pairs_Å": {"Zn–Zn": 3.36}, "lowest_mixture_of_other_formulas": [{"formula": "Ta3Nb13", "space_group": "Amm2", "share_of_atoms": 0.616, "formation_energy_eV_per_atom": -0.003, "structure_is_from": "Alexandria"}, {"formula": "Nb6Zn7", "space_group": "R-3m", "share_of_atoms": 0.232, "formation_energy_eV_per_atom": -0.204, "structure_is_from": "the Materials Project"}, {"formula": "TaNb15", "space_group": "Cmmm", "share_of_atoms": 0.152, "formation_energy_eV_per_atom": -0.001, "structure_is_by_analogy": true}], "energy_above_that_mixture_meV_per_atom": 53}, "structure": {"cell": {"a": 3.363, "b": 9.161, "c": 9.152}, "sites": [["Ta", "2a", 0, 0, 0], ["Nb", "2a", 0, 0, 0.4973], ["Nb", "2b", 0.5, 0, 0.2479], ["Nb", "4d", 0, 0.2476, 0.2482], ["Nb", "4e", 0.5, 0.2494, 0.498], ["Zn", "2b", 0.5, 0, 0.7496]], "relaxed_in": "r²SCAN", "before_relaxation": {"source": "a calculated one from the Alexandria database", "space_group": "Amm2", "cell": {"a": 3.389, "b": 9.205, "c": 9.206}, "sites": [["Ta", "2a", 0, 0, 0], ["Nb", "2a", 0, 0, 0.4965], ["Nb", "2b", 0.5, 0, 0.2476], ["Nb", "4d", 0, 0.2473, 0.2474], ["Nb", "4e", 0.5, 0.2496, 0.4974], ["Zn", "2b", 0.5, 0, 0.7492]]}}, "notes_on_the_results": {"notes": ["No lower state came from starting with parallel or opposed spins."]}, "run_times": {"relaxation_and_ground_state": ["The learned potential PET-MAD, first guess at the structure, which DFT may not use (8 atoms): 12 s on 4 vCPUs (AMD EPYC).", "r²SCAN single point, 23 runs (8 atoms): from 19 s (216 k-points, light settings) to 55 s (216 k-points, spin-polarised, light settings) on 4 vCPUs (Intel Xeon), summing to 15 min.", "r²SCAN relaxation, 2 runs (8 atoms): 20 s (252 k-points, 7 steps) and 31 s (640 k-points, 6 steps) on 16 vCPUs (Intel Xeon).", "r²SCAN single point with band energies (8 atoms, 288 k-points, bands at 247 k-points): 18 s on 16 vCPUs (Intel Xeon).", "r²SCAN single point with density of states (8 atoms, 225 k-points, 1,800-point k-mesh for the density of states): 16 s on 16 vCPUs (Intel Xeon).", "r²SCAN+SOC single point with density of states (8 atoms, 225 k-points, 1,800-point k-mesh for the density of states): 69 s on 16 vCPUs (Intel Xeon).", "Together these used 1.7 vCPU-hours."]}}